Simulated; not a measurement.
{"formula": "CuPtCl4", "space_group": "C2/c", "property": "electric field gradients and quadrupole couplings", "method": {"name": "r²SCAN+U+rVV10 (U = 3 eV on Cu)", "program": "dft", "known_error": "In our tests on 74 crystals, none a known magnet or with a U, 83 quadrupole couplings lay typically 10% from the measured ones, but small ones can be far off, and in four salts with nearly degenerate d orbitals Fe's Mössbauer splittings were mostly 1.6 to 3 times too large."}, "notes": ["The gradients are for atoms at rest. Vzz is the tensor's principal value of largest size. A coupling is the size of eQVzz/h, for the isotope's tabulated quadrupole moment Q (Stone, IAEA, INDC(NDS)-0833, 2021). A site's number counts its element's sites in the structure's order.", "Spin–orbit coupling is left out, which can move the gradients at and beside Pt. In our tests it moved some heavy elements' by next to nothing, and Bi's in Bi₂Se₃ by over half.", "The gradients are those of the magnetic state, whose order, uneven filling of the orbitals or slight distortion can give a site a gradient or an asymmetry that the structure's symmetry forbids. Where it makes a site's atoms differ, the largest is given. An NQR line leaves out the hyperfine field of that order, which would split it.", "The remaining notes are on the crystal's structure and ground state.", "The ground state's two gaps alone don't show whether spin–orbit coupling has inverted the bands.", "In our tests on five chlorides and bromides, the gap in r²SCAN with a U was up to 1.5 eV too narrow.", "r²SCAN+U+rVV10 can choose the wrong magnetic order, or give one to a crystal that really has none.", "Where Cu is beyond divalent, the gap and the moments can be false: r²SCAN with a U gave both to LaCuO₃, whose films are paramagnetic metals (Wang et al., arXiv:2504.07369, 2025)."], "caution": "The crystal's structure or ground state is in some doubt; see the notes after the results.", "values": {"sites": {"Cu": {"Vzz_1e21_V_per_m2": 16.5, "asymmetry": 0.01, "Vzz_axis": "towards a neighbouring Cl", "isotope": "63Cu", "quadrupole_coupling_size_MHz": 87.5, "highest_NQR_line_MHz": 43.8}, "Pt": {"Vzz_1e21_V_per_m2": null}, "Cl1": {"Vzz_1e21_V_per_m2": 14.1, "asymmetry": 0.35, "isotope": "35Cl", "quadrupole_coupling_size_MHz": 27.9, "highest_NQR_line_MHz": 14.2}, "Cl2": {"Vzz_1e21_V_per_m2": -18.8, "asymmetry": 0.68, "isotope": "35Cl", "quadrupole_coupling_size_MHz": 37.1, "highest_NQR_line_MHz": 19.9}}}, "structure": {"cell": {"a": 9.123, "b": 8.247, "c": 7.411, "beta": 96.64}, "sites": [["Cu", "4e", 0, -0.008, 0.25], ["Pt", "4c", 0.25, 0.25, 0], ["Cl", "8f", 0.0021, 0.2121, 0.0105], ["Cl", "8f", 0.2482, 0.0275, 0.8114]], "relaxed_in": "r²SCAN+U+rVV10 (U = 3 eV on Cu)", "starting_structure": "a calculated one from the Alexandria database"}, "ground_state": {"method": "r²SCAN+U+rVV10", "program": "dft", "energy_above_hull_meV_per_atom": 59, "magnetic_order": "antiferromagnetic"}, "notes_on_the_results": {"notes": ["In 10²¹ V/m², Vzz comes out as −15.0 (asymmetry 0.22) at Pt. That isn't given as a value, since it's what is left of large parts that cancel, on which our codes have disagreed.", "By Löwdin's projections, Cu's d orbitals hold 9.44 electrons, and dxy + dx²−y² − (dxz + dyz)/2 − dz² is +0.53, with z along the axis of Vzz. These counts move charge from anions to cations, so they compare only between sites with like neighbours, and to about 0.03 electron. A positive imbalance makes Vzz more positive, but uneven p orbitals, which aren't counted, often outweigh it.", "The remaining notes are on the crystal's structure and ground state.", "The crystal's relaxation moved far from the starting structure.", "The electrons with a U may settle in several states, and this is the lowest that a search found in this cell."]}, "run_times": {"this_property": ["r²SCAN+U+rVV10 single point with electric field gradients (24 atoms, 160 k-points, spin-polarised): 3.4 min on 16 vCPUs (Intel Xeon).", "r²SCAN+U+rVV10 single point (24 atoms, 160 k-points, spin-polarised): 4.0 min on 16 vCPUs (Intel Xeon).", "Together these used 2.0 vCPU-hours."]}}